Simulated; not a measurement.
{"formula": "GaAlSb2", "space_group": "R3m", "property": "self-trapping of a carrier as a small polaron", "of": {"carrier": "hole"}, "method": {"name": "r²SCAN+rVV10 supercell at one k-point, searched from several distortions in PBEsol, with the carrier's self-interaction avoided by taking its energy from an orbital of the distorted, neutral cell and its forces from a run with a twentieth of it", "program": "VASP 6.6.1, with our DFT code for the permittivities", "known_error": "In 34 cases in oxides and halides, of which only three were free holes, it agreed with measurement on whether a carrier traps itself."}, "notes": ["A starting distortion around a single atom was calculated for Sb and Ga, and for no other element.", "The values leave out spin–orbit coupling.", "The remaining notes are on the crystal's structure and ground state.", "Without spin–orbit coupling, a narrow gap in r²SCAN+rVV10 of a compound of Sb, Te, Hg or Tl can be too wide as well as too narrow.", "With spin–orbit coupling a gap in r²SCAN+rVV10 is usually too narrow, so it needn't be nearer the real one than the gap without."], "structure": {"cell": {"a": 4.338, "c": 21.234}, "sites": [["Ga", "3a", 0, 0, 0], ["Al", "3a", 0, 0, 0.4997], ["Sb", "3a", 0, 0, 0.1246], ["Sb", "3a", 0, 0, 0.6253]], "relaxed_in": "r²SCAN+rVV10", "starting_structure": "a calculated one from the Materials Project"}, "values": {"trapping_energy_eV": 0.0}, "ground_state": {"method": "r²SCAN+rVV10", "program": "our DFT code", "energy_above_hull_meV_per_atom": 3, "magnetic_order": "none"}, "notes_on_the_results": {"notes": ["The supercell has 48 atoms, and its images lie 11.5 Å apart. In that cell, at one mean-value k-point, away from Γ, VASP relaxed three starting distortions with PBEsol, in which none bound the hole, and then the likeliest of them with r²SCAN+rVV10. In r²SCAN+rVV10, at that k-point, the undistorted cell's highest filled orbital is 79% on Sb and 17% on Ga, counting only what lies within spheres about the atoms.", "No self-trapped hole was found. From the likeliest starting structure it spread too far to count as localised in both functionals, even when the forces that it exerts on the atoms were artificially increased. So the trapping energy is given as 0. A large polaron, wider than the cell, isn't ruled out."]}, "run_times": {"this_property": ["Our DFT code, r²SCAN single point, 2 runs (4 atoms): 5 s (108 k-points) and 8 s (392 k-points) on 4 vCPUs (AMD EPYC).", "Our DFT code, r²SCAN single point with band energies, 3 runs (4 atoms, 196 k-points): from 7 s (bands at 11 k-points) to 12 s (bands at 98 k-points) on 4 vCPUs (AMD EPYC), summing to 26 s.", "Our DFT code, r²SCAN DFPT Γ-point phonons, permittivity and Born charges with their ground state (4 atoms, 392 k-points, further k-points of its own for the field's response): 2.6 min on 4 vCPUs (Intel Xeon 6975P-C)."]}}